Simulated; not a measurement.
{"material": "amorphous SiO₂/largely crystalline HfO₂ with an oxide layer of 75% Ac and 25% Gd", "family": "dipole layers between amorphous silica and largely crystalline hafnia", "design": {"dopant": "Gd", "codopant": "Ac", "share": 75}, "added_cations_1e14_per_cm2": {"Ac": 5.44, "Gd": 1.81}, "method": "Learned potentials made this structure. NEP89 quenched the two films, and PET-MAD relaxed them, and then, with every mass set to 25 u, melted the middle of the stack at 5000 K, held it at 3200 K for 4.5 ps, cooled it to 1400 K in 9 ps and then to 100 K, and relaxed it. r²SCAN in VASP at 420 eV (PAW, Γ point, dipole correction) then relaxed it for up to 12 steps, towards 0.12 eV/Å. Atoms tagged 0 stayed where the potentials put them, and those tagged 2 moved as one body. A threshold shift is the vacuum step of a blank, which is the same stack with a layer of HfO₂, less this stack's. The learned potential is poor for open 4f shells, so it melted Y in place of Gd, and only the DFT relaxation tells the two apart. There Gd is trivalent, with its 4f electrons held in the core, so their levels are left out of the gap. Our DFT code has no PAW file of Eu, Gd or Yb with 4f in the core, so VASP calculated these cells. The undoped ones are our DFT code's.", "check_against_measurements": "This method missed its check: for six elements, differences between mean shifts were 0.32 V off, where 0.25 was allowed and predicting no change gives 0.44. That supports a large change's direction, and not its size. The other quantities are unchecked. No measured shift was compared for Ac. Measured with Gd alone, in other stacks: about −0.35 V from a cap of unknown dose, though +0.11 V without the gate's silicon overlayer (Caraveo-Frescas et al., Applied Physics Letters, 2012).", "limits": "There is no silicon channel, gate metal or fixed charge, and the layer was put at the interface by hand. The potentials have no explicit long-range electrostatics. PET-MAD's energies favour large dipoles more than r²SCAN's do, so it probably exaggerates differences between layers. The slab's free faces can set its gap. The melt's height is fixed by an assumed volume for each oxide, which the added thickness mostly repeats.", "note": "This is one small glass. Its step scatters from glass to glass by 0.6 to 1.2 V, depending on the layer, so only the mean of many is a prediction. A state's shares are of its weight inside VASP's PAW spheres, and another division would give other shares.", "zero_of_the_shifts": "The blank only adds HfO₂ to HfO₂, which should shift nothing, yet its vacuum step lies 0.26 ± 0.05 V from that of the stack with no layer, for an unknown cause. So the zero of these shifts is unsure by about that much, and those from the blank were mostly more negative than the measured ones.", "threshold_shift_of_all_cells_V": {"mean": -0.62, "standard_error": 0.065, "cells": 128, "mean_from_the_stack_with_no_layer": -0.355}, "r2SCAN": {"vacuum_step_hafnia_less_silica_eV": 0.372, "slab_gap_eV": 3.33, "highest_filled_state_shares": {"O": 0.94, "Si": 0.0, "Hf": 0.06, "Ac": 0.0, "Gd": 0.0}, "lowest_empty_state_shares": {"O": 0.31, "Si": 0.18, "Hf": 0.0, "Ac": 0.01, "Gd": 0.5}, "threshold_shift_V": -1.139, "largest_force_left_eV_per_angstrom": 0.146, "dopants": {"Ac": {"effective_coordination_number": 6.11, "oxygen_bond_angstrom": 2.554, "share_of_its_oxygens_on_Si": 0.39, "share_of_its_oxygens_on_Hf": 0.64}, "Gd": {"effective_coordination_number": 5.05, "oxygen_bond_angstrom": 2.264, "share_of_its_oxygens_on_Si": 0.55, "share_of_its_oxygens_on_Hf": 0.45}}, "Si_O_Si_bridges": 43, "oxygens_on_one_Si": 10, "O_O_bonds": 0}, "structure_from_the_learned_potentials": {"cell_angstrom": [10.5, 10.5, 30.0], "elements": "O Si Si O O Si Si O O Si O O O O O O Si Si O O O O O Si O O O O O Si O O Si Si Si O O O O O Si O Si O O Si O Si O O O O O O Si Si Si O Si O Si O O O O O Si Si Si O O O O O Hf O O O O O Hf O Hf O Hf O O O O Hf O O O O O Hf O Hf Hf O Hf O O Hf Hf O O O O Hf O O Hf O O Hf Hf O Hf Hf O Hf Hf O O O Hf O O O O Hf O Hf O O Hf Hf O O O O O O O O Ac O O Ac Gd O Ac Ac O O O O Ac O O Ac Gd O", "tags": "10001001011011011111001100001111101001110010110010011001110010110010011122221221212122121122222112222121121211221221121211111121211221122211111111111111111111111111", "positions_angstrom": [[2.68, 4.404, 10.197], [0.858, 0.258, 6.726], [0.683, 7.931, 6.378], [0.767, 7.976, 8.008], [5.249, 3.486, 14.144], [5.648, 7.048, 6.632], [1.409, 3.101, 6.791], [5.586, 7.64, 12.142], [6.904, 7.275, 5.58], [2.018, 9.122, 11.912], [9.057, 0.581, 11.854], [8.52, 2.298, 8.253], [9.638, 9.672, 17.338], [5.784, 10.48, 12.012], [2.857, 6.079, 8.098], [1.928, 2.012, 10.827], [8.538, 2.063, 12.43], [5.69, 0.216, 10.459], [8.328, 8.559, 11.915], [2.637, 0.055, 12.294], [10.346, 3.455, 6.533], [1.143, 9.414, 5.844], [4.244, 2.201, 12.189], [9.468, 9.577, 11.48], [4.306, 6.373, 5.976], [8.108, 4.556, 7.032], [7.948, 8.412, 7.665], [8.141, 2.042, 5.78], [4.156, 5.727, 13.176], [7.634, 2.583, 9.613], [8.388, 2.865, 11.019], [0.94, 6.313, 9.95], [4.115, 7.008, 12.152], [8.178, 8.204, 6.044], [5.377, 2.01, 13.357], [1.36, 10.481, 8.249], [1.685, 6.778, 5.85], [4.116, 0.574, 10.122], [6.271, 9.406, 9.65], [9.575, 5.863, 11.791], [8.206, 0.493, 6.334], [6.148, 6.028, 7.781], [5.578, 5.065, 13.736], [6.993, 0.261, 7.429], [1.968, 8.927, 10.306], [10.46, 9.01, 14.231], [1.627, 2.932, 8.378], [8.802, 3.104, 6.857], [10.007, 9.422, 9.954], [5.395, 8.51, 7.362], [6.852, 3.969, 9.283], [0.079, 3.927, 10.176], [3.626, 6.688, 10.61], [9.749, 0.4, 6.848], [2.838, 5.842, 6.504], [1.554, 3.286, 9.919], [10.077, 5.471, 10.335], [5.075, 8.443, 15.24], [6.639, 9.308, 8.097], [1.596, 1.596, 6.158], [3.258, 1.234, 11.339], [2.412, 4.269, 6.218], [2.851, 7.973, 12.676], [6.567, 1.438, 9.885], [9.667, 7.594, 5.854], [8.064, 9.692, 5.339], [2.533, 5.933, 9.685], [0.899, 9.18, 9.099], [7.376, 5.182, 8.349], [8.596, 5.832, 9.393], [6.694, 5.068, 12.603], [10.125, 7.536, 14.731], [4.61, 6.703, 22.85], [4.28, 8.452, 24.661], [3.131, 10.203, 24.235], [7.089, 4.953, 24.614], [6.304, 4.991, 20.883], [9.533, 8.456, 24.658], [7.132, 10.206, 22.655], [8.586, 5.964, 18.791], [0.468, 1.453, 23.128], [7.42, 8.145, 16.738], [5.724, 4.952, 23.136], [3.194, 6.926, 19.857], [3.134, 3.202, 24.232], [1.837, 4.958, 24.611], [0.606, 4.99, 20.969], [7.137, 6.697, 22.653], [8.362, 0.524, 19.34], [7.2, 10.042, 20.601], [4.608, 3.203, 22.842], [4.606, 10.205, 22.85], [9.859, 6.706, 22.845], [1.835, 1.453, 24.601], [9.532, 4.958, 24.661], [4.426, 8.439, 19.449], [5.808, 8.45, 20.993], [8.388, 6.703, 24.238], [5.722, 1.455, 23.139], [9.53, 1.449, 24.656], [8.386, 3.204, 24.243], [4.113, 1.756, 17.296], [1.882, 3.207, 22.648], [1.333, 3.166, 20.457], [7.263, 6.717, 20.147], [7.138, 3.203, 22.656], [0.531, 1.512, 21.045], [9.858, 3.207, 22.852], [1.695, 4.616, 18.407], [2.202, 2.682, 17.466], [9.852, 10.203, 22.84], [7.091, 8.452, 24.606], [7.688, 10.0, 17.607], [1.882, 10.2, 22.648], [1.886, 6.702, 22.648], [7.062, 3.203, 20.518], [9.642, 4.189, 18.188], [4.277, 1.457, 24.66], [2.638, 6.246, 17.567], [3.134, 6.702, 24.236], [0.443, 2.546, 18.632], [4.58, 1.307, 19.283], [1.316, 6.806, 20.428], [3.838, 8.085, 17.482], [3.044, 2.54, 19.658], [1.232, 9.78, 14.806], [0.473, 4.957, 23.134], [0.573, 8.478, 21.009], [1.839, 8.455, 24.605], [8.832, 3.552, 19.944], [5.952, 7.151, 18.73], [8.386, 10.202, 24.237], [7.088, 1.457, 24.616], [5.578, 7.067, 16.604], [4.42, 5.418, 17.164], [4.279, 4.949, 24.655], [0.472, 8.456, 23.13], [5.72, 8.454, 23.136], [5.924, 10.072, 18.854], [5.948, 1.36, 20.969], [3.372, 10.158, 19.513], [4.982, 0.921, 14.476], [6.137, 5.705, 15.134], [0.896, 7.331, 18.487], [8.281, 8.461, 20.056], [0.376, 9.076, 12.441], [0.542, 5.176, 14.478], [9.903, 5.338, 16.485], [9.529, 2.63, 13.55], [3.341, 10.054, 15.858], [9.571, 7.362, 17.12], [1.606, 0.78, 17.202], [6.227, 3.056, 16.52], [6.736, 9.495, 13.894], [8.585, 3.067, 17.011], [9.178, 9.961, 14.323], [7.31, 0.732, 16.189], [1.371, 3.157, 15.756], [9.997, 1.379, 15.704], [2.005, 6.377, 15.774], [6.024, 2.779, 18.852], [0.504, 10.302, 19.366], [7.487, 6.592, 11.434], [7.026, 1.923, 13.117]]}, "structure_after_r2SCAN": {"cell_angstrom": [10.5, 10.5, 30.0], "elements": "O Si Si O O Si Si O O Si O O O O O O Si Si O O O O O Si O O O O O Si O O Si Si Si O O O O O Si O Si O O Si O Si O O O O O O Si Si Si O Si O Si O O O O O Si Si Si O O O O O Hf O O O O O Hf O Hf O Hf O O O O Hf O O O O O Hf O Hf Hf O Hf O O Hf Hf O O O O Hf O O Hf O O Hf Hf O Hf Hf O Hf Hf O O O Hf O O O O Hf O Hf O O Hf Hf O O O O O O O O Ac O O Ac Gd O Ac Ac O O O O Ac O O Ac Gd O", "tags": "10001001011011011111001100001111101001110010110010011001110010110010011122221221212122121122222112222121121211221221121211111121211221122211111111111111111111111111", "positions_angstrom": [[2.643, 4.378, 10.21], [0.858, 0.258, 6.726], [0.683, 7.931, 6.378], [0.767, 7.976, 8.008], [5.28, 3.35, 13.866], [5.648, 7.048, 6.632], [1.409, 3.101, 6.791], [5.525, 7.692, 12.092], [6.904, 7.275, 5.58], [1.957, 9.046, 11.9], [9.173, 0.598, 11.78], [8.52, 2.298, 8.253], [9.483, 9.477, 17.276], [5.695, 10.664, 12.011], [2.857, 6.079, 8.098], [1.831, 1.96, 10.784], [8.568, 2.015, 12.404], [5.617, 0.249, 10.422], [8.25, 8.621, 11.848], [2.553, -0.005, 12.252], [10.346, 3.455, 6.533], [1.143, 9.414, 5.844], [4.141, 2.141, 12.092], [9.457, 9.565, 11.45], [4.306, 6.373, 5.976], [8.108, 4.556, 7.032], [7.948, 8.412, 7.665], [8.141, 2.042, 5.78], [4.162, 5.648, 13.059], [7.608, 2.571, 9.608], [8.364, 2.823, 10.996], [0.933, 6.294, 9.924], [4.093, 6.98, 12.124], [8.178, 8.204, 6.044], [5.385, 1.785, 13.142], [1.36, 10.481, 8.249], [1.685, 6.778, 5.85], [4.032, 0.494, 10.059], [6.249, 9.432, 9.647], [9.519, 5.89, 11.722], [8.206, 0.493, 6.334], [6.148, 6.028, 7.781], [5.577, 4.938, 13.586], [6.993, 0.261, 7.429], [1.956, 8.88, 10.285], [10.378, 8.835, 14.181], [1.627, 2.932, 8.378], [8.802, 3.104, 6.857], [9.992, 9.408, 9.911], [5.395, 8.51, 7.362], [6.852, 3.969, 9.283], [0.035, 3.928, 10.129], [3.642, 6.665, 10.561], [9.749, 0.4, 6.848], [2.838, 5.842, 6.504], [1.507, 3.269, 9.92], [10.051, 5.48, 10.293], [4.938, 8.265, 15.126], [6.639, 9.308, 8.097], [1.596, 1.596, 6.158], [3.159, 1.164, 11.28], [2.412, 4.269, 6.218], [2.795, 7.887, 12.625], [6.478, 1.466, 9.809], [9.667, 7.594, 5.854], [8.064, 9.692, 5.339], [2.526, 5.909, 9.685], [0.899, 9.18, 9.099], [7.376, 5.182, 8.349], [8.617, 5.845, 9.301], [6.698, 5.086, 12.459], [9.982, 7.36, 14.621], [4.341, 6.59, 22.7], [4.011, 8.339, 24.511], [2.863, 10.089, 24.085], [6.82, 4.84, 24.464], [5.952, 4.912, 20.78], [9.264, 8.342, 24.508], [6.863, 10.093, 22.505], [8.339, 5.841, 18.701], [0.199, 1.34, 22.978], [7.275, 7.948, 16.594], [5.456, 4.839, 22.986], [3.043, 6.783, 19.786], [2.866, 3.089, 24.082], [1.568, 4.845, 24.461], [0.383, 4.87, 20.825], [6.869, 6.584, 22.503], [8.149, 0.362, 19.239], [6.954, 9.918, 20.469], [4.339, 3.09, 22.692], [4.337, 10.092, 22.7], [9.59, 6.593, 22.695], [1.566, 1.34, 24.451], [9.264, 4.845, 24.511], [4.251, 8.251, 19.284], [5.565, 8.328, 20.868], [8.119, 6.59, 24.088], [5.454, 1.342, 22.99], [9.262, 1.335, 24.506], [8.117, 3.091, 24.093], [3.844, 1.562, 17.176], [1.613, 3.094, 22.498], [1.15, 3.068, 20.322], [7.034, 6.578, 20.049], [6.869, 3.09, 22.507], [0.231, 1.474, 20.91], [9.589, 3.094, 22.703], [1.943, 4.349, 18.463], [1.992, 2.54, 17.387], [9.583, 10.09, 22.69], [6.822, 8.339, 24.457], [7.541, 9.75, 17.544], [1.613, 10.087, 22.498], [1.618, 6.589, 22.498], [6.626, 3.103, 20.393], [9.17, 3.99, 18.103], [4.008, 1.344, 24.511], [2.564, 6.009, 17.504], [2.866, 6.589, 24.086], [0.166, 2.637, 18.494], [4.341, 1.095, 19.131], [1.157, 6.655, 20.321], [3.7, 7.823, 17.34], [2.74, 2.12, 19.613], [1.18, 9.53, 14.757], [0.204, 4.844, 22.984], [0.348, 8.3, 20.882], [1.57, 8.342, 24.455], [8.391, 3.413, 19.867], [5.785, 6.995, 18.594], [8.117, 10.089, 24.087], [6.82, 1.344, 24.466], [5.456, 6.879, 16.456], [4.341, 5.209, 16.964], [4.01, 4.835, 24.506], [0.203, 8.343, 22.98], [5.452, 8.341, 22.986], [5.72, 9.904, 18.711], [5.656, 1.205, 20.838], [3.144, 9.903, 19.195], [4.958, 0.857, 14.41], [6.085, 5.533, 15.014], [0.776, 7.042, 18.38], [8.014, 8.327, 19.943], [0.322, 8.968, 12.377], [0.359, 4.914, 14.394], [9.73, 5.053, 16.462], [9.552, 2.632, 13.495], [3.213, 9.892, 15.906], [9.477, 7.144, 16.999], [1.304, 0.669, 17.179], [5.852, 2.906, 16.32], [6.677, 9.421, 13.972], [8.188, 2.886, 16.88], [9.14, 9.845, 14.208], [7.194, 0.43, 16.09], [1.254, 2.966, 15.65], [9.797, 1.225, 15.716], [1.806, 6.101, 15.771], [5.647, 2.653, 18.727], [0.324, 10.178, 19.326], [7.426, 6.671, 11.323], [7.088, 1.808, 13.09]]}, "run_times": ["melt and quench of 2 cells with the learned potential PET-MAD, 64 runs (164 atoms): 2,941 to 5,178 s each on 4 vCPUs (AMD EPYC, Intel Xeon).", "r²SCAN relaxation in VASP, 128 runs (164 atoms): 1,108 to 4,688 s each on 16 vCPUs (AMD EPYC, Intel Xeon).", "HSE06 single point in VASP, 4 runs (164 atoms): 1,620 to 2,258 s each on 16 vCPUs (AMD EPYC, Intel Xeon)."]}